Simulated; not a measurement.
{"material": "amorphous SiO₂/largely crystalline HfO₂ with an oxide layer of 50% Be and 50% V", "family": "dipole layers between amorphous silica and largely crystalline hafnia", "design": {"dopant": "V", "codopant": "Be", "share": 50}, "added_cations_1e14_per_cm2": {"Be": 3.63, "V": 3.63}, "method": "Learned potentials made this structure. NEP89 quenched the two films, and PET-MAD relaxed them, and then, with every mass set to 25 u, melted the middle of the stack at 5000 K, held it at 3200 K for 4.5 ps, cooled it to 1400 K in 9 ps and then to 100 K, and relaxed it. r²SCAN at 500 eV (PAW, Γ point, dipole correction) then relaxed it for up to 12 steps, towards 0.12 eV/Å. Atoms tagged 0 stayed where the potentials put them, and those tagged 2 moved as one body. The undoped stacks' and crystalline oxides' values were calculated beforehand in the DFT code, with the same PAW files. A threshold shift is the vacuum step of a blank, which is the same stack with a layer of HfO₂, less this stack's.", "check_against_measurements": "This method missed its check: for six elements, differences between mean shifts were 0.32 V off, where 0.25 was allowed and predicting no change gives 0.44. That supports a large change's direction, and not its size. The other quantities are unchecked. No measured shift was compared for Be. No measured shift was compared for V.", "limits": "There is no silicon channel, gate metal or fixed charge, and the layer was put at the interface by hand. The potentials have no explicit long-range electrostatics. PET-MAD's energies favour large dipoles more than r²SCAN's do, so it probably exaggerates differences between layers. The slab's free faces can set its gap. The melt's height is fixed by an assumed volume for each oxide, which the added thickness mostly repeats.", "note": "This is one small glass. Its step scatters from glass to glass by 0.6 to 1.2 V, depending on the layer, so only the mean of many is a prediction. A state's shares are as the DFT code divides it among the atoms, and another division would give other shares.", "zero_of_the_shifts": "The blank only adds HfO₂ to HfO₂, which should shift nothing, yet its vacuum step lies 0.26 ± 0.05 V from that of the stack with no layer, for an unknown cause. So the zero of these shifts is unsure by about that much, and those from the blank were mostly more negative than the measured ones.", "threshold_shift_of_all_cells_V": {"mean": 0.004, "standard_error": 0.084, "cells": 123, "mean_from_the_stack_with_no_layer": 0.261}, "r2SCAN": {"vacuum_step_hafnia_less_silica_eV": -2.849, "slab_gap_eV": 0.752, "highest_filled_state_shares": {"O": 0.94, "Si": 0.03, "Hf": 0.0, "Be": 0.02, "V": 0.0}, "lowest_empty_state_shares": {"O": 0.23, "Si": 0.0, "Hf": 0.04, "Be": 0.01, "V": 0.72}, "threshold_shift_V": 1.027, "largest_force_left_eV_per_angstrom": 0.084, "dopants": {"Be": {"effective_coordination_number": 3.48, "oxygen_bond_angstrom": 1.601, "share_of_its_oxygens_on_Si": 0.23, "share_of_its_oxygens_on_Hf": 0.69}, "V": {"effective_coordination_number": 3.94, "oxygen_bond_angstrom": 1.734, "share_of_its_oxygens_on_Si": 0.11, "share_of_its_oxygens_on_Hf": 0.83}}, "Si_O_Si_bridges": 42, "oxygens_on_one_Si": 12, "O_O_bonds": 0}, "structure_from_the_learned_potentials": {"cell_angstrom": [10.5, 10.5, 29.0], "elements": "O O Si O O O O O O Si Si Si Si O O Si O Si O O O Si Si O O Si O O Si O O O O Si O Si Si O O Si O O O O O O O O Si O O O Si O O O O Si Si Si Si O Si Si O O O O O Si O O Hf O O Hf O Hf Hf O O O Hf Hf O O Hf O Hf O Hf O O O Hf O Hf O O O O O Hf O O O O O O O O O O O O O O O O Hf O O Hf Hf O O O Hf O O Hf Hf O O O Hf O O Hf Hf O Hf Hf Hf O O Be O O O V O O Be O O V V O V O O Be Be O O", "tags": "1100100101001000111011101110101010011110011010010110010101100001001110102121212121212111222222121111122122221112111121111112112222112222122121221111111111111111111111", "positions_angstrom": [[0.881, 0.406, 11.747], [4.507, 8.637, 10.029], [0.344, 5.976, 6.346], [9.718, 9.804, 5.534], [5.27, 5.224, 10.66], [4.152, 6.838, 8.033], [7.251, 0.693, 5.419], [8.664, 4.078, 11.41], [0.529, 8.757, 7.653], [7.176, 10.349, 11.459], [0.458, 9.596, 9.025], [3.5, 6.407, 6.606], [5.621, 5.969, 12.08], [6.832, 5.11, 6.896], [0.654, 3.058, 8.077], [5.507, 4.121, 6.764], [6.99, 10.394, 9.86], [9.516, 8.386, 11.446], [7.928, 5.551, 9.322], [6.113, 8.684, 8.038], [1.381, 2.719, 10.412], [5.279, 3.752, 9.916], [8.343, 5.617, 10.919], [4.323, 5.068, 6.149], [0.043, 8.523, 12.662], [2.161, 10.12, 11.184], [5.59, 2.109, 13.685], [5.189, 3.599, 8.272], [0.341, 2.105, 9.353], [5.562, 2.706, 5.892], [6.662, 2.96, 10.229], [8.28, 10.356, 7.622], [6.401, 9.096, 15.656], [6.818, 10.139, 8.305], [4.544, 0.043, 5.502], [2.742, 2.293, 11.176], [5.275, 9.969, 16.461], [5.694, 9.982, 12.054], [9.749, 9.114, 9.987], [5.759, 1.071, 6.056], [3.595, 9.379, 7.653], [4.948, 7.42, 12.238], [3.982, 3.164, 10.673], [9.48, 6.137, 7.276], [2.312, 2.396, 12.774], [8.721, 3.647, 7.626], [3.735, 7.748, 5.644], [1.769, 9.202, 9.915], [0.486, 8.895, 6.019], [9.31, 2.12, 9.889], [9.458, 6.773, 11.096], [1.92, 6.02, 6.824], [4.563, 8.34, 8.457], [7.788, 1.328, 11.858], [1.916, 9.595, 5.574], [7.216, 6.144, 11.957], [0.292, 7.362, 5.45], [4.59, 8.855, 11.632], [10.233, 0.927, 18.139], [8.717, 0.44, 6.15], [3.476, 9.358, 6.024], [0.119, 4.393, 5.867], [10.071, 3.192, 6.861], [8.115, 2.619, 10.873], [9.642, 1.796, 6.149], [0.574, 0.648, 8.649], [3.106, 9.241, 12.197], [3.188, 0.806, 10.729], [5.843, 1.038, 16.331], [8.234, 5.179, 7.763], [8.117, 9.112, 11.919], [5.866, 0.78, 7.652], [6.662, 5.806, 22.055], [6.545, 6.376, 16.172], [4.913, 6.92, 21.764], [4.465, 1.496, 19.04], [6.66, 4.434, 23.527], [4.806, 8.671, 19.677], [1.414, 3.143, 23.155], [3.793, 4.578, 17.618], [3.164, 4.434, 23.526], [6.853, 8.299, 19.97], [8.413, 8.393, 23.151], [2.033, 10.343, 15.822], [1.415, 9.648, 21.568], [5.972, 3.007, 18.631], [8.07, 9.88, 19.439], [3.466, 3.037, 19.772], [3.161, 5.806, 22.052], [3.162, 9.684, 23.527], [10.163, 0.56, 22.051], [10.162, 4.436, 23.528], [3.163, 1.993, 23.581], [6.663, 7.243, 23.58], [2.896, 6.528, 17.972], [1.414, 4.398, 21.571], [2.154, 3.278, 17.231], [1.09, 5.206, 17.103], [6.559, 0.547, 19.94], [2.852, 8.127, 19.473], [8.833, 2.986, 15.711], [8.411, 4.398, 21.572], [8.413, 3.142, 23.154], [0.785, 10.221, 17.626], [10.163, 1.995, 23.579], [3.162, 7.242, 23.577], [4.913, 1.671, 21.764], [10.163, 7.246, 23.579], [1.08, 8.528, 15.223], [5.233, 5.318, 13.526], [0.41, 2.18, 17.499], [8.411, 9.648, 21.567], [9.933, 5.669, 19.886], [1.096, 3.86, 19.055], [6.768, 5.59, 19.898], [3.039, 5.469, 19.952], [8.412, 6.922, 21.763], [3.223, 1.577, 17.452], [10.154, 0.412, 19.734], [4.847, 5.299, 15.446], [8.885, 7.676, 15.349], [9.675, 8.351, 19.646], [0.178, 6.842, 16.024], [6.662, 0.557, 22.054], [4.827, 6.829, 18.674], [3.375, 0.13, 19.95], [10.162, 9.686, 23.52], [1.414, 8.393, 23.151], [4.912, 9.644, 21.57], [1.414, 1.674, 21.764], [8.242, 6.856, 19.301], [1.052, 9.012, 19.338], [4.914, 4.396, 21.569], [6.663, 1.993, 23.58], [6.663, 9.684, 23.526], [4.913, 8.39, 23.153], [9.282, 6.16, 17.558], [8.412, 1.674, 21.763], [3.162, 0.557, 22.055], [4.961, 4.705, 19.381], [1.412, 6.923, 21.762], [7.414, 2.631, 17.139], [10.162, 5.808, 22.055], [4.914, 3.142, 23.153], [5.246, 9.821, 18.086], [3.371, 1.266, 14.873], [0.568, 9.235, 13.852], [0.925, 0.274, 14.243], [8.601, 0.815, 17.816], [1.353, 2.982, 15.32], [10.211, 3.488, 14.754], [10.251, 2.628, 13.353], [10.336, 5.228, 14.732], [2.617, 2.664, 14.275], [3.822, 9.521, 15.979], [3.471, 6.596, 16.061], [4.907, 2.196, 15.085], [7.441, 7.803, 16.192], [7.873, 8.374, 17.784], [10.154, 4.733, 18.442], [6.041, 3.553, 15.971], [3.682, 3.642, 15.056], [0.875, 1.339, 12.971], [2.208, 4.066, 20.14], [8.792, 3.714, 18.324], [1.137, 7.636, 17.775]]}, "structure_after_r2SCAN": {"cell_angstrom": [10.5, 10.5, 29.0], "elements": "O O Si O O O O O O Si Si Si Si O O Si O Si O O O Si Si O O Si O O Si O O O O Si O Si Si O O Si O O O O O O O O Si O O O Si O O O O Si Si Si Si O Si Si O O O O O Si O O Hf O O Hf O Hf Hf O O O Hf Hf O O Hf O Hf O Hf O O O Hf O Hf O O O O O Hf O O O O O O O O O O O O O O O O Hf O O Hf Hf O O O Hf O O Hf Hf O O O Hf O O Hf Hf O Hf Hf Hf O O Be O O O V O O Be O O V V O V O O Be Be O O", "tags": "1100100101001000111011101110101010011110011010010110010101100001001110102121212121212111222222121111122122221112111121111112112222112222122121221111111111111111111111", "positions_angstrom": [[0.989, 0.263, 11.61], [4.544, 8.563, 10.046], [0.344, 5.976, 6.346], [9.718, 9.804, 5.534], [5.314, 5.174, 10.598], [4.152, 6.838, 8.033], [7.251, 0.693, 5.419], [8.67, 4.055, 11.448], [0.529, 8.757, 7.653], [7.245, 10.282, 11.45], [0.458, 9.596, 9.025], [3.5, 6.407, 6.606], [5.676, 5.896, 12.005], [6.832, 5.11, 6.896], [0.654, 3.058, 8.077], [5.507, 4.121, 6.764], [7.006, 10.356, 9.868], [9.574, 8.325, 11.407], [7.93, 5.512, 9.326], [6.113, 8.684, 8.038], [1.515, 2.652, 10.359], [5.362, 3.695, 9.884], [8.384, 5.584, 10.896], [4.323, 5.068, 6.149], [0.14, 8.391, 12.588], [2.27, 9.99, 11.047], [5.853, 1.923, 13.424], [5.189, 3.599, 8.272], [0.399, 2.101, 9.344], [5.562, 2.706, 5.892], [6.747, 2.912, 10.186], [8.28, 10.356, 7.622], [6.849, 8.686, 15.36], [6.818, 10.139, 8.305], [4.544, 0.043, 5.502], [2.88, 2.133, 11.039], [5.675, 9.531, 16.122], [5.777, 9.868, 12.078], [9.757, 9.107, 9.981], [5.759, 1.071, 6.056], [3.595, 9.379, 7.653], [4.948, 7.307, 12.268], [4.132, 3.036, 10.681], [9.48, 6.137, 7.276], [2.517, 2.113, 12.644], [8.721, 3.647, 7.626], [3.735, 7.748, 5.644], [1.792, 9.073, 9.826], [0.486, 8.895, 6.019], [9.395, 2.132, 9.926], [9.514, 6.72, 11.038], [1.92, 6.02, 6.824], [4.563, 8.34, 8.457], [7.865, 1.264, 11.838], [1.916, 9.595, 5.574], [7.254, 6.164, 11.902], [0.292, 7.362, 5.45], [4.662, 8.758, 11.64], [10.635, 0.442, 17.851], [8.717, 0.44, 6.15], [3.476, 9.358, 6.024], [0.119, 4.393, 5.867], [10.071, 3.192, 6.861], [8.174, 2.581, 10.878], [9.642, 1.796, 6.149], [0.574, 0.648, 8.649], [3.171, 9.186, 12.159], [3.281, 0.659, 10.514], [6.216, 0.612, 16.015], [8.234, 5.179, 7.763], [8.195, 9.058, 11.928], [5.866, 0.78, 7.652], [7.062, 5.26, 21.76], [6.928, 5.962, 15.945], [5.313, 6.374, 21.469], [4.846, 0.978, 18.716], [7.061, 3.887, 23.232], [5.238, 8.161, 19.356], [1.815, 2.596, 22.86], [4.189, 4.122, 17.361], [3.564, 3.887, 23.23], [7.26, 7.781, 19.662], [8.814, 7.847, 22.856], [2.453, 9.977, 15.575], [1.816, 9.102, 21.273], [6.361, 2.492, 18.374], [8.487, 9.379, 19.13], [3.861, 2.518, 19.476], [3.562, 5.26, 21.757], [3.563, 9.137, 23.232], [10.563, 0.014, 21.756], [10.563, 3.89, 23.232], [3.563, 1.446, 23.286], [7.063, 6.696, 23.284], [3.242, 6.046, 17.774], [1.815, 3.851, 21.276], [2.54, 2.83, 16.921], [1.478, 4.745, 16.842], [6.944, -0.006, 19.638], [3.258, 7.647, 19.206], [9.171, 2.641, 15.471], [8.811, 3.852, 21.277], [8.814, 2.596, 22.859], [1.206, 9.749, 17.375], [10.563, 1.448, 23.284], [3.562, 6.696, 23.282], [5.313, 1.125, 21.469], [10.563, 6.699, 23.284], [1.448, 8.178, 14.996], [5.381, 5.08, 13.388], [0.813, 1.694, 17.204], [8.812, 9.101, 21.272], [10.34, 5.162, 19.604], [1.498, 3.368, 18.758], [7.179, 5.073, 19.606], [3.43, 4.944, 19.689], [8.813, 6.376, 21.468], [3.574, 1.076, 17.153], [10.544, -0.085, 19.447], [5.174, 4.928, 15.296], [9.3, 7.232, 15.081], [10.072, 7.847, 19.379], [0.596, 6.455, 15.746], [7.063, 0.011, 21.759], [5.221, 6.314, 18.42], [3.773, -0.364, 19.66], [10.562, 9.14, 23.225], [1.814, 7.846, 22.856], [5.313, 9.098, 21.275], [1.815, 1.128, 21.469], [8.653, 6.35, 19.017], [1.446, 8.526, 19.065], [5.314, 3.849, 21.274], [7.064, 1.446, 23.285], [7.064, 9.137, 23.231], [5.314, 7.844, 22.858], [9.681, 5.664, 17.274], [8.813, 1.127, 21.468], [3.563, 0.011, 21.76], [5.366, 4.188, 19.101], [1.813, 6.376, 21.467], [7.778, 2.162, 16.854], [10.562, 5.262, 21.76], [5.314, 2.595, 22.858], [5.61, 9.328, 17.744], [3.725, 0.908, 14.598], [0.835, 8.992, 13.727], [1.214, 0.008, 14.129], [9.007, 0.329, 17.521], [1.641, 2.618, 15.069], [10.525, 3.169, 14.505], [10.471, 2.368, 13.09], [10.717, 4.891, 14.456], [2.932, 2.31, 14.086], [4.239, 9.113, 15.586], [3.793, 6.214, 15.886], [5.235, 1.851, 14.851], [7.849, 7.374, 15.905], [8.297, 7.907, 17.502], [10.547, 4.243, 18.148], [6.395, 3.15, 15.764], [3.965, 3.263, 14.942], [1.108, 1.088, 12.862], [2.609, 3.532, 19.843], [9.186, 3.222, 18.055], [1.489, 7.157, 17.545]]}, "run_times": ["melt and quench of 2 cells with the learned potential PET-MAD, 64 runs (166 atoms): 1,975 to 5,824 s each on 4 vCPUs (AMD EPYC, Intel Xeon).", "r²SCAN relaxation, 127 runs (166 atoms): 112 to 1,187 s each on 16 vCPUs (AMD EPYC, Intel Xeon).", "HSE06 single point, 4 runs (166 atoms): 580 to 856 s each on 16 vCPUs (AMD EPYC, Intel Xeon)."]}